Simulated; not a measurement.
{"material": "amorphous SiO₂/largely crystalline HfO₂ with an oxide layer of 50% Ca and 50% Zr", "family": "dipole layers between amorphous silica and largely crystalline hafnia", "design": {"dopant": "Zr", "codopant": "Ca", "share": 50}, "added_cations_1e14_per_cm2": {"Ca": 3.63, "Zr": 3.63}, "method": "Learned potentials made this structure. NEP89 quenched the two films, and PET-MAD relaxed them, and then, with every mass set to 25 u, melted the middle of the stack at 5000 K, held it at 3200 K for 4.5 ps, cooled it to 1400 K in 9 ps and then to 100 K, and relaxed it. r²SCAN at 500 eV (PAW, Γ point, dipole correction) then relaxed it for up to 12 steps, towards 0.12 eV/Å. Atoms tagged 0 stayed where the potentials put them, and those tagged 2 moved as one body. The undoped stacks' and crystalline oxides' values were calculated beforehand in the DFT code, with the same PAW files. A threshold shift is the vacuum step of a blank, which is the same stack with a layer of HfO₂, less this stack's.", "check_against_measurements": "This method missed its check: for six elements, differences between mean shifts were 0.32 V off, where 0.25 was allowed and predicting no change gives 0.44. That supports a large change's direction, and not its size. The other quantities are unchecked. No measured shift was compared for Ca. No measured shift was compared for Zr.", "limits": "There is no silicon channel, gate metal or fixed charge, and the layer was put at the interface by hand. The potentials have no explicit long-range electrostatics. PET-MAD's energies favour large dipoles more than r²SCAN's do, so it probably exaggerates differences between layers. The slab's free faces can set its gap. The melt's height is fixed by an assumed volume for each oxide, which the added thickness mostly repeats.", "note": "This is one small glass. Its step scatters from glass to glass by 0.6 to 1.2 V, depending on the layer, so only the mean of many is a prediction. A state's shares are as the DFT code divides it among the atoms, and another division would give other shares.", "zero_of_the_shifts": "The blank only adds HfO₂ to HfO₂, which should shift nothing, yet its vacuum step lies 0.26 ± 0.05 V from that of the stack with no layer, for an unknown cause. So the zero of these shifts is unsure by about that much, and those from the blank were mostly more negative than the measured ones.", "threshold_shift_of_all_cells_V": {"mean": -0.482, "standard_error": 0.075, "cells": 127, "mean_from_the_stack_with_no_layer": -0.213}, "r2SCAN": {"vacuum_step_hafnia_less_silica_eV": -1.915, "slab_gap_eV": 3.599, "highest_filled_state_shares": {"Si": 0.04, "O": 0.96, "Hf": 0.0, "Ca": 0.0, "Zr": 0.0}, "lowest_empty_state_shares": {"Si": 0.0, "O": 0.4, "Hf": 0.3, "Ca": 0.01, "Zr": 0.28}, "threshold_shift_V": -0.177, "largest_force_left_eV_per_angstrom": 0.097, "dopants": {"Ca": {"effective_coordination_number": 4.49, "oxygen_bond_angstrom": 2.333, "share_of_its_oxygens_on_Si": 0.72, "share_of_its_oxygens_on_Hf": 0.17}, "Zr": {"effective_coordination_number": 4.94, "oxygen_bond_angstrom": 2.071, "share_of_its_oxygens_on_Si": 0.31, "share_of_its_oxygens_on_Hf": 0.56}}, "Si_O_Si_bridges": 44, "oxygens_on_one_Si": 9, "O_O_bonds": 0}, "structure_from_the_learned_potentials": {"cell_angstrom": [10.5, 10.5, 29.0], "elements": "Si O Si Si Si O O O O Si O O Si O O O O O Si O O Si O O Si Si O Si O Si O O O O Si O O Si O Si O O O Si Si O Si Si Si O Si O O O Si O O O O O O O O Si O O O O O Si O O O Hf Hf Hf Hf Hf Hf O Hf O Hf O O O O O Hf Hf O O O O Hf O O O Hf O O O O O Hf O O O O Hf Hf Hf Hf O O O O O O O O Hf O Hf O O O Hf O O O O Hf O O O O Hf O Hf O O Hf O O O O Ca O Zr O Ca O Zr Zr O O O O O Zr Ca O Ca", "tags": "11110110001110111110001100100110001001000111100100111100011001000011011112122121111121212221122221111212121121221211221111211221112211222222122211111111111111111111", "positions_angstrom": [[9.128, 7.866, 12.257], [8.185, 10.485, 11.987], [5.174, 8.955, 10.863], [2.142, 7.007, 9.482], [8.864, 7.868, 6.468], [10.406, 1.53, 12.359], [1.182, 5.679, 9.625], [5.533, 2.681, 6.805], [7.373, 4.471, 6.165], [2.384, 2.802, 9.021], [0.046, 8.651, 12.544], [9.388, 4.323, 10.406], [4.86, 5.887, 11.67], [10.433, 10.126, 8.696], [3.778, 9.401, 9.973], [8.939, 1.342, 9.986], [8.744, 8.027, 10.682], [3.288, 1.678, 9.822], [7.701, 7.58, 9.502], [9.747, 3.645, 5.516], [7.304, 3.575, 8.609], [9.928, 2.061, 5.896], [4.53, 7.458, 11.49], [8.037, 8.473, 13.411], [4.35, 5.27, 8.925], [6.373, 3.944, 7.316], [1.903, 7.721, 10.889], [0.784, 9.171, 7.684], [3.167, 4.187, 8.806], [2.778, 9.434, 14.545], [1.396, 9.105, 15.228], [6.188, 0.344, 5.786], [8.029, 0.079, 7.632], [1.421, 7.861, 8.369], [0.536, 4.462, 10.456], [2.064, 2.247, 7.557], [4.922, 0.519, 8.139], [7.171, 9.836, 13.009], [10.311, 8.581, 6.547], [8.949, 4.845, 6.298], [3.718, 6.763, 9.004], [2.588, 9.276, 12.91], [5.839, 9.135, 12.444], [8.436, 4.644, 9.113], [4.336, 0.423, 9.64], [1.906, 10.106, 7.001], [2.13, 1.106, 6.424], [8.972, 1.389, 11.687], [5.07, 1.144, 6.639], [5.334, 5.141, 7.656], [2.067, 5.214, 12.98], [5.642, 1.818, 16.081], [5.554, 0.211, 10.677], [7.633, 5.951, 9.61], [7.746, 10.481, 6.026], [3.649, 1.097, 5.84], [9.071, 6.394, 5.793], [5.149, 5.046, 10.309], [7.961, 2.382, 12.659], [9.815, 1.931, 7.525], [0.899, 1.515, 5.425], [2.043, 4.232, 14.253], [9.45, 4.824, 7.855], [9.256, 0.728, 8.464], [8.181, 7.773, 7.953], [7.981, 8.925, 5.586], [4.173, 8.663, 15.006], [6.691, 0.11, 14.368], [8.751, 1.072, 5.309], [1.583, 8.142, 12.37], [6.306, 8.282, 9.826], [1.055, 3.067, 9.857], [0.092, 1.12, 18.148], [7.068, 9.048, 23.262], [5.214, 7.494, 18.302], [8.818, 6.464, 22.163], [5.315, 1.212, 22.161], [3.574, 4.788, 19.52], [5.316, 6.461, 22.164], [8.707, 6.801, 16.307], [7.033, 4.892, 19.584], [6.029, 8.934, 17.041], [8.825, 2.198, 18.218], [1.552, 6.377, 16.402], [1.814, 10.342, 23.632], [0.939, 4.581, 12.003], [0.071, 5.055, 21.684], [8.77, 3.585, 19.797], [0.067, 9.05, 23.263], [1.816, 6.462, 22.168], [0.063, 10.304, 21.679], [1.768, 8.911, 19.785], [6.992, 6.329, 18.082], [3.564, 10.299, 21.677], [0.067, 3.798, 23.265], [7.067, 2.325, 21.873], [1.814, 2.648, 23.688], [5.383, 3.684, 19.768], [8.938, 7.37, 18.245], [3.692, 3.335, 17.97], [8.727, 6.189, 20.031], [8.818, 7.899, 23.69], [1.972, 0.915, 19.901], [5.316, 10.34, 23.633], [7.016, 10.211, 19.63], [0.067, 7.58, 21.873], [9.888, 4.767, 15.015], [3.481, 8.638, 17.975], [8.814, 10.341, 23.637], [3.533, 9.987, 19.559], [8.818, 1.212, 22.162], [3.567, 9.048, 23.261], [0.056, 10.059, 19.47], [1.816, 7.902, 23.691], [5.273, 1.001, 19.975], [8.581, 8.97, 19.425], [7.068, 10.298, 21.677], [3.566, 7.574, 21.875], [5.39, 8.918, 19.732], [8.824, 0.915, 20.028], [5.304, 6.2, 20.041], [5.428, 2.301, 18.237], [0.066, 2.332, 21.87], [2.079, 2.029, 18.075], [7.115, 4.213, 14.803], [7.067, 7.575, 21.874], [8.813, 5.09, 23.634], [1.826, 7.374, 18.234], [0.049, 6.233, 18.383], [1.938, 6.143, 19.997], [5.316, 2.648, 23.687], [3.562, 5.047, 21.681], [10.458, 4.723, 19.624], [7.109, 3.648, 17.833], [7.064, 5.049, 21.679], [3.565, 2.325, 21.873], [5.314, 5.09, 23.637], [3.565, 3.797, 23.264], [8.818, 2.649, 23.69], [1.814, 1.214, 22.159], [3.838, 0.734, 17.824], [5.317, 7.899, 23.688], [7.066, 3.796, 23.262], [1.816, 5.091, 23.644], [3.509, 5.191, 12.283], [3.686, 6.132, 18.05], [1.516, 2.534, 16.262], [5.826, 7.461, 14.011], [1.704, 6.781, 13.33], [4.962, 10.359, 16.051], [0.081, 8.662, 17.924], [10.466, 7.435, 14.959], [3.29, 0.468, 14.853], [1.017, 4.505, 16.037], [8.317, 4.78, 16.276], [9.323, 6.405, 12.804], [8.586, 2.245, 16.061], [1.639, 3.638, 19.29], [6.085, 5.734, 12.682], [9.903, 3.955, 17.564], [7.216, 2.178, 14.737], [1.45, 1.797, 13.945], [7.12, 1.0, 18.115], [8.071, 4.666, 12.599]]}, "structure_after_r2SCAN": {"cell_angstrom": [10.5, 10.5, 29.0], "elements": "Si O Si Si Si O O O O Si O O Si O O O O O Si O O Si O O Si Si O Si O Si O O O O Si O O Si O Si O O O Si Si O Si Si Si O Si O O O Si O O O O O O O O Si O O O O O Si O O O Hf Hf Hf Hf Hf Hf O Hf O Hf O O O O O Hf Hf O O O O Hf O O O Hf O O O O O Hf O O O O Hf Hf Hf Hf O O O O O O O O Hf O Hf O O O Hf O O O O Hf O O O O Hf O Hf O O Hf O O O O Ca O Zr O Ca O Zr Zr O O O O O Zr Ca O Ca", "tags": "11110110001110111110001100100110001001000111100100111100011001000011011112122121111121212221122221111212121121221211221111211221112211222222122211111111111111111111", "positions_angstrom": [[9.242, 7.858, 12.202], [8.309, 10.468, 11.982], [5.223, 8.969, 10.86], [2.142, 6.983, 9.45], [8.864, 7.868, 6.468], [10.485, 1.544, 12.301], [1.16, 5.672, 9.57], [5.533, 2.681, 6.805], [7.373, 4.471, 6.165], [2.384, 2.802, 9.021], [0.152, 8.644, 12.545], [9.397, 4.301, 10.392], [4.934, 5.901, 11.628], [10.433, 10.126, 8.696], [3.823, 9.409, 9.979], [8.946, 1.355, 9.964], [8.825, 8.047, 10.644], [3.297, 1.685, 9.826], [7.741, 7.589, 9.5], [9.747, 3.645, 5.516], [7.304, 3.575, 8.609], [9.928, 2.061, 5.896], [4.59, 7.463, 11.469], [8.157, 8.44, 13.373], [4.35, 5.27, 8.925], [6.373, 3.944, 7.316], [1.941, 7.675, 10.864], [0.784, 9.171, 7.684], [3.167, 4.187, 8.806], [2.954, 9.361, 14.486], [1.594, 9.034, 15.207], [6.188, 0.344, 5.786], [8.029, 0.079, 7.632], [1.421, 7.861, 8.369], [0.543, 4.459, 10.421], [2.064, 2.247, 7.557], [4.922, 0.519, 8.139], [7.286, 9.794, 12.969], [10.311, 8.581, 6.547], [8.949, 4.845, 6.298], [3.718, 6.763, 9.004], [2.712, 9.23, 12.858], [5.947, 9.104, 12.422], [8.436, 4.644, 9.106], [4.356, 0.435, 9.649], [1.906, 10.106, 7.001], [2.13, 1.106, 6.424], [9.045, 1.39, 11.642], [5.07, 1.144, 6.639], [5.334, 5.141, 7.656], [2.157, 5.18, 12.905], [5.738, 1.837, 15.932], [5.568, 0.241, 10.705], [7.67, 5.96, 9.637], [7.746, 10.481, 6.026], [3.649, 1.097, 5.84], [9.071, 6.394, 5.793], [5.201, 5.054, 10.27], [8.017, 2.378, 12.566], [9.815, 1.931, 7.525], [0.899, 1.515, 5.425], [2.174, 4.157, 14.145], [9.45, 4.824, 7.855], [9.256, 0.728, 8.464], [8.181, 7.773, 7.953], [7.981, 8.925, 5.586], [4.352, 8.6, 14.936], [6.821, 0.077, 14.329], [8.751, 1.072, 5.309], [1.682, 8.105, 12.345], [6.365, 8.319, 9.826], [1.044, 3.056, 9.834], [0.22, 1.071, 17.97], [7.202, 8.971, 23.064], [5.354, 7.44, 18.142], [8.952, 6.387, 21.965], [5.45, 1.135, 21.963], [3.701, 4.736, 19.316], [5.45, 6.385, 21.966], [8.83, 6.754, 16.135], [7.161, 4.831, 19.399], [6.213, 8.913, 16.945], [8.956, 2.144, 18.044], [1.671, 6.285, 16.254], [1.949, 10.266, 23.434], [0.999, 4.584, 11.949], [0.205, 4.978, 21.486], [8.903, 3.518, 19.626], [0.202, 8.974, 23.065], [1.95, 6.385, 21.97], [0.198, 10.228, 21.481], [1.88, 8.863, 19.581], [7.116, 6.262, 17.887], [3.699, 10.223, 21.479], [0.201, 3.722, 23.067], [7.202, 2.248, 21.675], [1.949, 2.572, 23.49], [5.51, 3.633, 19.592], [9.061, 7.326, 18.066], [3.819, 3.276, 17.792], [8.842, 6.126, 19.836], [8.952, 7.823, 23.492], [2.107, 0.86, 19.714], [5.45, 10.264, 23.436], [7.135, 10.147, 19.424], [0.202, 7.504, 21.675], [10.001, 4.701, 14.865], [3.629, 8.563, 17.83], [8.949, 10.264, 23.44], [3.664, 9.92, 19.38], [8.952, 1.136, 21.964], [3.701, 8.972, 23.063], [0.175, 9.996, 19.264], [1.951, 7.825, 23.493], [5.416, 0.942, 19.79], [8.706, 8.917, 19.243], [7.203, 10.222, 21.479], [3.7, 7.498, 21.678], [5.52, 8.851, 19.586], [8.94, 0.851, 19.829], [5.434, 6.141, 19.85], [5.559, 2.264, 18.07], [0.2, 2.256, 21.672], [2.225, 1.958, 17.896], [7.191, 4.22, 14.683], [7.202, 7.498, 21.676], [8.948, 5.014, 23.436], [1.961, 7.32, 18.032], [0.175, 6.212, 18.238], [2.089, 6.088, 19.801], [5.451, 2.572, 23.489], [3.697, 4.971, 21.483], [10.586, 4.668, 19.428], [7.242, 3.601, 17.671], [7.198, 4.972, 21.481], [3.7, 2.249, 21.676], [5.449, 5.013, 23.439], [3.7, 3.72, 23.066], [8.952, 2.573, 23.492], [1.948, 1.137, 21.961], [3.982, 0.674, 17.658], [5.451, 7.823, 23.49], [7.201, 3.72, 23.064], [1.951, 5.015, 23.446], [3.593, 5.168, 12.211], [3.845, 6.062, 17.841], [1.631, 2.44, 16.095], [6.028, 7.385, 14.026], [1.807, 6.742, 13.294], [5.16, 10.338, 15.905], [0.194, 8.614, 17.717], [10.594, 7.418, 14.868], [3.472, 0.4, 14.758], [1.129, 4.416, 15.89], [8.434, 4.734, 16.126], [9.443, 6.388, 12.713], [8.689, 2.261, 15.893], [1.766, 3.591, 19.079], [6.182, 5.739, 12.612], [10.037, 3.917, 17.412], [7.287, 2.19, 14.599], [1.595, 1.716, 13.829], [7.247, 0.958, 17.919], [8.162, 4.669, 12.498]]}, "run_times": ["melt and quench of 2 cells with the learned potential PET-MAD, 64 runs (164 atoms): 1,963 to 5,732 s each on 4 vCPUs (AMD EPYC, Intel Xeon).", "r²SCAN relaxation, 127 runs (164 atoms): 104 to 916 s each on 16 vCPUs (AMD EPYC, Intel Xeon).", "HSE06 single point, 4 runs (164 atoms): 477 to 692 s each on 16 vCPUs (AMD EPYC, Intel Xeon)."]}